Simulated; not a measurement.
{"formula": "Ta2CrMn8Al", "space_group": "Cm", "property": "magnetic moments under pressure", "method": {"name": "r²SCAN, from cells of slightly less and more volume with the shape and atoms relaxed, at 0 K", "program": "dft", "known_error": "In our tests of r²SCAN on three strongly magnetic metals, the net moment's fall with pressure was within 12% of the measured one in two of them, but three times too small in YFe₂, and in 29 crystals whose d ln m/d ln V was 1 or more, another meta-GGA found no magnetic order in half, and typically differed by a factor of two in the rest."}, "notes": ["r²SCAN can give V, Cr or Mn moments that are too large, or that the real metal lacks, and may then make it far too soft. In one test, on ten metals in which a third or more of the atoms were of those elements and had at least 1 μB, three bulk moduli were 24 to 43% below the measured ones, and the rest within 18%.", "The values leave out spin–orbit coupling.", "The remaining notes are on the crystal's structure and ground state.", "r²SCAN puts the magnetic metals Cr, Fe and Co too low in energy beside many of their compounds, so one that has been made can seem unstable, most of all where that element is among its competing phases.", "r²SCAN can give a metal moments that are too large, or that the real one lacks, and can choose the wrong order."], "structure": {"cell": {"a": 8.55, "b": 4.994, "c": 7.867, "beta": 90.43}, "sites": [["Ta", "2a", 0, 0, 0], ["Ta", "2a", 0.0156, 0, 0.3525], ["Cr", "2a", 0.3163, 0, 0.8647], ["Mn", "2a", 0.4974, 0, 0.1803], ["Mn", "2a", 0.6626, 0, 0.9284], ["Mn", "2a", 0.6787, 0, 0.4295], ["Mn", "2a", 0.8494, 0, 0.6883], ["Mn", "4b", 0.0819, 0.2476, 0.6724], ["Mn", "4b", 0.2594, 0.2483, 0.1772], ["Al", "2a", 0.3372, 0, 0.4934]], "relaxed_in": "r²SCAN", "starting_structure": "a calculated one, made by putting other elements into a structure from the Materials Project or the Crystallography Open Database and relaxing it with the learned potential PET-OMat"}, "values": {"log_moment_slope_with_log_volume": 1.86, "hydrostatic_bulk_modulus_GPa": 82.2}, "ground_state": {"method": "r²SCAN", "program": "dft", "energy_above_hull_meV_per_atom": 103, "magnetic_order": "antiferromagnetic"}, "notes_on_the_results": {"notes": ["With 2% less and more volume (steps of 0.02 in ln V), and the shape and atoms relaxed, in the same magnetic order, the pressure changes by +1.72 and −1.57 GPa, which is a bulk modulus of 82.2 GPa. Each 1% of volume changes a by 0.34%, b by 0.39% and c by 0.27%, and the angles too.", "The integral of the spin density's size, which is 2.37 μB per atom, changes by −3.83% when squeezed and by +3.62% when stretched, so d ln m/d ln V is 1.86.", "The remaining notes are on the crystal's structure and ground state.", "The crystal's relaxation began in space group P3m1 with 12 atoms in the primitive cell, and didn't keep that symmetry."]}, "run_times": {"this_property": ["r²SCAN relaxation in a fixed cell, 7 runs (24 atoms, 280 k-points, spin-polarised): from 2.4 min (5 steps) to 7.8 min (8 steps) on 16 vCPUs, summing to 34 min."]}}